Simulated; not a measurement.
{"formula": "Rb2VBr4", "space_group": "I4/mmm", "property": "electric field gradients and quadrupole couplings", "method": {"name": "r²SCAN+U+rVV10 (U = 1 eV on V)", "program": "dft", "known_error": "In our tests on 74 crystals, none a known magnet or with a U, 83 quadrupole couplings lay typically 10% from the measured ones, but small ones can be far off, and in four salts with nearly degenerate d orbitals Fe's Mössbauer splittings were mostly 1.6 to 3 times too large."}, "notes": ["The gradients are for atoms at rest. Vzz is the tensor's principal value of largest size. A coupling is the size of eQVzz/h, for the isotope's tabulated quadrupole moment Q (Stone, IAEA, INDC(NDS)-0833, 2021). A site's number counts its element's sites in the structure's order.", "The gradients are those of the magnetic state, whose order, uneven filling of the orbitals or slight distortion can give a site a gradient or an asymmetry that the structure's symmetry forbids. Where it makes a site's atoms differ, the largest is given. An NQR line leaves out the hyperfine field of that order, which would split it.", "The remaining notes are on the crystal's structure and ground state.", "In our tests on five chlorides and bromides, the gap in r²SCAN with a U was up to 1.5 eV too narrow.", "r²SCAN+U+rVV10 can choose the wrong magnetic order, or give one to a crystal that really has none."], "structure": {"cell": {"a": 5.25, "c": 16.813}, "sites": [["Rb", "4e", 0, 0, 0.359], ["V", "2a", 0, 0, 0], ["Br", "4c", 0, 0.5, 0], ["Br", "4e", 0, 0, 0.1584]], "relaxed_in": "r²SCAN+U+rVV10 (U = 1 eV on V)", "starting_structure": "a calculated one from the Alexandria database"}, "values": {"sites": {"Rb": {"Vzz_1e21_V_per_m2": -0.81, "asymmetry": 0.0, "isotope": "87Rb", "quadrupole_coupling_size_MHz": 2.62, "highest_NQR_line_MHz": 1.31}, "V": {"Vzz_1e21_V_per_m2": -1.52, "asymmetry": 0.0, "isotope": "51V", "quadrupole_coupling_size_MHz": 1.91, "highest_NQR_line_MHz": 0.409}, "Br1": {"Vzz_1e21_V_per_m2": 21.1, "asymmetry": 0.13, "Vzz_axis": "at right angles to c (towards a neighbouring V)", "isotope": "79Br", "quadrupole_coupling_size_MHz": 158, "highest_NQR_line_MHz": 79.0}, "Br2": {"Vzz_1e21_V_per_m2": 12.3, "asymmetry": 0.0, "Vzz_axis": "along c (towards a neighbouring V)", "isotope": "79Br", "quadrupole_coupling_size_MHz": 91.6, "highest_NQR_line_MHz": 45.8}}}, "ground_state": {"method": "r²SCAN+U+rVV10", "program": "dft", "energy_above_hull_meV_per_atom": 27, "magnetic_order": "antiferromagnetic"}, "notes_on_the_results": {"notes": ["By Löwdin's projections, Br1's p orbital along the axis of Vzz holds 1.74 electrons, and the two across it 1.94 each on average; Br2's p orbital along the axis of Vzz holds 1.81 electrons, and the two across it 1.94 each on average. These counts move charge from anions to cations, so they compare only between sites with like neighbours, and to about 0.03 electron. In our tests an imbalance of under 0.2 electron followed the gradient poorly."]}, "run_times": {"this_property": ["r²SCAN+U+rVV10 single point with electric field gradients (14 atoms, 90 k-points, spin-polarised): 25 s on 16 vCPUs (Intel Xeon).", "r²SCAN+U+rVV10 single point (14 atoms, 90 k-points, spin-polarised): 31 s on 16 vCPUs (Intel Xeon).", "Together these used 15 vCPU-minutes."]}}